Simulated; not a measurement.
{"formula": "YbNb(PO4)2", "space_group": "C2/m", "property": "relaxed structure and formation energy", "method": {"name": "r²SCAN", "program": "dft", "known_error": "On oxides and halides in our tests, it missed measured formation enthalpies by 0.07 eV per atom and volumes by 1% on average. Its competing phases and elements may have used any of our builds. Put on one zero, their energies agreed within 0.13 meV per atom in nine of ten, but about one magnetic run in fifty ended in another state."}, "notes": ["A learned potential took the relaxation's first steps, and DFT finished it. No distortion of lower symmetry was looked for, except any that an order of spins or orbitals brings, so the crystal may be unstable against one.", "The values with spin–orbit coupling rest on a further run, with no atom moved and the spins started along c. All the others leave it out.", "The hull is built from a list of measured and predicted phases of these elements, in the same method. Most of those were relaxed by a learned potential and then loosely by DFT, which in a few left the potential's cell as it was.", "In our tests the cohesive energies of 22 transition metals missed by 0.4 eV per atom on average, and a compound carries its elements' errors in proportion.", "The states at the Fermi level are averaged over about 0.1 eV.", "A label such as O1 counts that element's sites, in the structure's order.", "Through its 6 O, Yb shares edges with 2 Nb, and corners with 6 P. Through its 6 O, Nb shares edges with 2 Yb, and corners with 6 P. Through its 4 O, P shares corners with 3 Yb and 3 Nb.", "The formation energy is relative to fcc Yb, bcc Nb, black P (measured enthalpies usually start from red P or else from white P, which lies higher) and O₂ molecules.", "Our list of phases has no other structure of this formula, so none was compared.", "r²SCAN binds trivalent Yb too weakly, by about 0.6 eV for each Yb atom beyond its usual error, and divalent YbCl₂ by 0.4, in our tests against measurement. It also puts Yb's filled 4f levels too high, which narrows the gap of a compound of divalent Yb or closes it.", "r²SCAN can give a metal moments that are too large, or that the real one lacks, and can choose the wrong order."], "caution": "Some of these results are doubtful; see the notes after them.", "values": {"formation_energy_eV_per_atom": -2.75, "energy_above_hull_meV_per_atom": 84, "cohesive_energy_eV_per_atom": 5.91, "band_gap_eV": 0.0, "states_at_fermi_level_per_eV_per_atom": 0.67, "unenhanced_sommerfeld_coefficient_mJ_per_K2_per_mol_of_atoms": 1.59, "density_g_per_cm3": 4.93, "volume_Å3_per_atom": 12.78, "magnetic_order": "ferrimagnetic", "kind_of_order_is_decided_in_this_method": false, "net_moment_μB_per_formula_unit": 1.0, "formation_energy_with_spin_orbit_eV_per_atom": -2.752, "band_gap_with_spin_orbit_eV": 0.0, "states_at_fermi_level_with_spin_orbit_per_eV_per_atom": 0.72, "dimensions_of_bonding": 3, "is_polar": false, "nearest_neighbours_Å": {"P–O": 1.5, "Nb–O": 1.99, "Yb–O": 2.3}, "neighbours": {"Yb": "6 O (2 at 2.30 and 4 at 2.40 Å) [YbO₆ octahedron, angles 71 to 109°]", "Nb": "6 O (2 at 1.99 and 4 at 2.14 Å) [NbO₆ octahedron, angles 81 to 99°]", "P": "4 O (1 at 1.50, 1 at 1.54 and 2 at 1.56 Å)", "O1": "1 P at 1.54 Å and 1 Nb at 1.99 Å (P–O–Nb 139°)", "O2": "1 P at 1.50 Å and 1 Yb at 2.30 Å", "O3": "1 P at 1.56 Å, 1 Nb at 2.14 Å (P–O–Nb 131°) and 1 Yb at 2.40 Å"}, "shortest_distances_of_other_pairs_Å": {"Yb–Nb": 3.54}, "lowest_mixture_of_other_formulas": [{"formula": "YbPO4", "space_group": "I4_1/amd", "share_of_atoms": 0.5, "formation_energy_eV_per_atom": -3.079, "structure_is_from": "the Materials Project"}, {"formula": "NbO(PO4)", "space_group": "P2_1/c", "share_of_atoms": 0.467, "formation_energy_eV_per_atom": -2.694, "structure_is_from": "the Materials Project"}, {"formula": "NbP", "space_group": "I4_1md", "share_of_atoms": 0.033, "formation_energy_eV_per_atom": -1.107, "structure_is_from": "the Materials Project"}], "energy_above_that_mixture_meV_per_atom": 84}, "structure": {"cell": {"a": 8.088, "b": 5.359, "c": 7.082, "beta": 91.77}, "sites": [["Yb", "2a", 0, 0, 0], ["Nb", "2c", 0, 0, 0.5], ["P", "4i", 0.3598, 0, 0.7379], ["O", "4i", 0.2421, 0, 0.5623], ["O", "4i", 0.2743, 0, 0.9236], ["O", "8j", 0.032, 0.2607, 0.2746]], "relaxed_in": "r²SCAN", "before_relaxation": {"source": "a calculated one from the Alexandria database", "space_group": "C2/m", "cell": {"a": 8.234, "b": 5.372, "c": 7.099, "beta": 91.47}, "sites": [["Yb", "2a", 0, 0, 0], ["Nb", "2c", 0, 0, 0.5], ["P", "4i", 0.3561, 0, 0.7393], ["O", "4i", 0.2361, 0, 0.5642], ["O", "4i", 0.2719, 0, 0.9248], ["O", "8j", 0.0368, 0.2596, 0.2785]]}}, "notes_on_the_results": {"notes": ["The magnetic order is undecided, since the lowest states are too close to rank with confidence.", "Any gap is under 0.05 eV. Its Fermi level lies about 0.2 eV below a gap of about 0.3 eV, with 1 hole between them for every 12 atoms.", "With an open 4f shell on Yb, the crystal may really have a gap: in our tests r²SCAN left none in NaYbS₂, to which HSE06 gave 2.2 eV."]}, "run_times": {"relaxation_and_ground_state": ["The learned potential PET-MAD, first guess at the structure, which DFT may not use (12 atoms): 14 s on 4 vCPUs (AMD EPYC).", "r²SCAN single point (12 atoms, 64 k-points, spin-polarised): 43 s on 4 vCPUs (AMD EPYC).", "r²SCAN single point, 6 runs (spin-polarised): from 29 s (12 atoms, 180 k-points, light settings) to 26 min (24 atoms, 288 k-points) on 16 vCPUs, summing to 32 min.", "r²SCAN relaxation (12 atoms, 240 k-points, spin-polarised, 12 steps): 3.8 min on 16 vCPUs (AMD EPYC).", "r²SCAN relaxation (24 atoms, 288 k-points, spin-polarised, 4 steps): 13 min on 32 vCPUs (AMD EPYC).", "r²SCAN single point (12 atoms, 180 k-points, light settings): 7 s on 4 vCPUs (AMD EPYC).", "r²SCAN single point, 8 runs (spin-polarised): from 8 s (12 atoms, 180 k-points, light settings) to 28 s (24 atoms, 90 k-points, light settings) on 16 vCPUs (AMD EPYC), summing to 2.3 min.", "r²SCAN relaxation, with its SCF unconverged (24 atoms, 288 k-points, spin-polarised): 6.6 min on 16 vCPUs (AMD EPYC).", "r²SCAN single point with band energies, 2 runs (12 atoms, 576 k-points, spin-polarised): 24 s (bands at 20 k-points) and 35 s (bands at 382 k-points) on 16 vCPUs (AMD EPYC).", "r²SCAN single point with density of states (12 atoms, 147 k-points, 1,176-point k-mesh for the density of states, spin-polarised): 15 s on 16 vCPUs (AMD EPYC).", "r²SCAN+SOC single point with density of states (12 atoms, 147 k-points, 1,176-point k-mesh for the density of states): 3.8 min on 16 vCPUs (AMD EPYC).", "Together these used 20 vCPU-hours."]}}